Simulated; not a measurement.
{"formula": "Sr3TiV2O9", "space_group": "C2", "property": "dielectric response", "method": {"name": "r²SCAN+U (U = 1.4 eV on Ti and 1 eV on V) finite displacements for the vibrations and the Born charges, by forces and Berry phases, and HSE06 perturbation theory for the electronic permittivity, at 0 K, in its magnetic order", "program": "dft", "known_error": "In our tests of this method on magnetic insulators in which HSE06 gave a value, most of them with a U, the electronic permittivity was typically 5% from the measured one (12 crystals, whose mean errors reached 10%), and the static one typically 7% (15, many measured at room temperature, whose mean errors reached 21%)."}, "notes": ["Perturbation theory here doesn't take r²SCAN with spin, so the electronic permittivity is HSE06's, on the same structure.", "The indices and the reflectance, at normal incidence, hold well below the gap and above the vibrations, and the polarisability is by Clausius and Mossotti's relation. A single permittivity is a mean over directions, and the single index and the reflectance follow from the mean electronic permittivity. The principal indices are listed lowest first, and the birefringence is their spread.", "Tensors have x along a and y in the plane of a and b, and a Born tensor is that of the atom at its site's listed position, with a row for each direction of the field. An element's sites are numbered in the structure's order.", "The listed frequencies are harmonic, at Γ and transverse, with each degenerate set given once. Stability away from Γ wasn't calculated.", "The static permittivity is for a cell that keeps its shape, so it leaves out any part from a piezoelectric strain.", "The remaining notes are on the crystal's structure and ground state.", "r²SCAN+U can choose the wrong magnetic order, or give one to a crystal that really has none.", "A U can give moments to a compound with one d electron that really has none, as it does the metal SrVO₃, and VO₂, whose ions really pair.", "With a U, an order of the d orbitals can distort a crystal far more than it really does."], "caution": "Some of these results are doubtful; see the notes after them.", "structure": {"cell": {"a": 9.55, "b": 5.457, "c": 6.714, "beta": 90.93}, "sites": [["Sr", "2a", 0, 0, 0], ["Sr", "4c", 0.1663, 0.5008, 0.3333], ["Ti", "2b", 0, 0.9963, 0.5], ["V", "4c", 0.1662, 0.5019, 0.8354], ["O", "2a", 0, 0.4944, 0], ["O", "4c", 0.0849, 0.7584, 0.6698], ["O", "4c", 0.088, 0.2653, 0.6681], ["O", "4c", 0.1639, 0.0075, 0.3325], ["O", "4c", 0.2491, 0.7303, 0.0007]], "relaxed_in": "r²SCAN+U (U = 1.4 eV on Ti and 1 eV on V)", "starting_structure": "a calculated one from the Alexandria database"}, "values": {"static_permittivity": 80.3, "electronic_permittivity": 5.5, "ionic_permittivity": 74.8, "refractive_index": 2.34, "principal_refractive_indices": [2.323, 2.347, 2.365], "birefringence": 0.042, "reflectance_below_the_gap": 0.162, "electronic_polarisability_Å3_per_formula_unit": 25.1, "static_permittivity_tensor": [[76.3, 0, 24.5], [0, 84.5, 0], [24.5, 0, 80.1]], "electronic_permittivity_tensor": [[5.45, 0, 0.09], [0, 5.51, 0], [0.09, 0, 5.54]], "born_charges_e": [{"site": "Sr1", "mean": 2.53, "tensor": [[2.52, 0, -0.13], [0, 2.65, 0], [0.1, 0, 2.41]]}, {"site": "Sr2", "mean": 2.55, "tensor": [[2.53, -0.08, 0.11], [-0.09, 2.5, 0.22], [-0.01, -0.15, 2.63]]}, {"site": "Ti", "mean": 7.26, "tensor": [[7.08, 0, 0.32], [0, 7.1, 0], [0.11, 0, 7.58]]}, {"site": "V", "mean": 6.37, "tensor": [[6.28, 0.63, 0.25], [0.62, 6.51, 1.13], [0.35, 0.99, 6.32]]}, {"site": "O1", "mean": -2.88, "tensor": [[-4.38, 0, 1.84], [0, -1.67, 0], [1.35, 0, -2.6]]}, {"site": "O2", "mean": -3.08, "tensor": [[-2.41, 1.13, -1.05], [1.03, -3.67, 1.55], [-0.96, 1.53, -3.15]]}, {"site": "O3", "mean": -3.37, "tensor": [[-2.64, -1.09, -0.97], [-1.12, -3.97, -1.6], [-1.05, -1.71, -3.49]]}, {"site": "O4", "mean": -3.02, "tensor": [[-4.03, 0.03, 1.46], [-0.12, -1.91, 0.15], [1.69, 0.06, -3.12]]}, {"site": "O5", "mean": -2.91, "tensor": [[-2.34, -0.9, -0.81], [-0.96, -3.5, -1.4], [-0.79, -1.23, -2.88]]}], "infrared_active_frequencies_cm-1": [114, 118, 124, 126, 127, 129, 131, 145, 148, 153, 154, 159, 160, 165, 168, 196, 206, 256, 281, 286, 299, 341, 352, 358, 360, 375, 380, 408, 423, 427, 430, 465, 471, 529, 531, 539, 553, 553, 566, 573, 774, 819], "permittivity_that_each_adds": [5.94, 4.76, 0.01, 0.51, 15.2, 0.89, 0.77, 9.07, 2.16, 3.91, 0.06, 0.03, 1.99, 0.01, 0.37, 8.54, 8.62, 8.17, 0.7, 0.79, 0.24, 0.06, 0.04, 0.0, 0.08, 0.03, 0.09, 0.01, 0.0, 0.0, 0.01, 0.0, 0.0, 0.12, 0.02, 0.33, 0.18, 0.3, 0.46, 0.4, 0.01, 0.0], "other_optical_frequencies_cm-1": [], "highest_polar_longitudinal_frequency_cm-1": 826}, "ground_state": {"method": "r²SCAN+U", "program": "dft", "energy_above_hull_meV_per_atom": 1, "magnetic_order": "antiferromagnetic"}, "notes_on_the_results": {"notes": ["Of the 74.8 that the ions add to the mean permittivity, 15.2 comes from the vibration at 127 cm⁻¹ (kinetic energy 57% O and 39% Sr), 9.07 from that at 145 cm⁻¹ (57% O and 40% Sr) and 8.62 from that at 206 cm⁻¹ (38% O, 31% V and 23% Ti). The lowest vibration that adds 0.1 or more is at 114 cm⁻¹ (84% Sr and 12% O), and adds 5.94. The polar vibrations' mean frequency, weighted by what each adds and taken over inverse squares, is 152 cm⁻¹.", "The lowest optical vibration's kinetic energy is 84% Sr and 12% O, and the highest one's 96% O.", "Where the gap without exact exchange is narrow or closed, as it is here, HSE06's electronic permittivity can be far off.", "For comparison, the crystal was relaxed again and calculated wholly in PBEsol, with a U of 2.4 eV on V. Its volume there is 1.5% smaller. Its gap on the k-mesh is then 0.38 eV. That gives a mean electronic permittivity of 7.93 and a static one of 76.4, with the lowest vibration at 110 cm⁻¹. That relaxation, and any run in PBEsol with phonons or Berry phases, count in this record's times, but not in its values.", "The remaining notes are on the crystal's structure and ground state.", "The crystal's relaxation began in space group P-3m1 with 15 atoms in the primitive cell, and didn't keep that symmetry."]}, "run_times": {"this_property": ["r²SCAN+U finite-difference Γ-point phonons with their ground state (30 atoms, 120 k-points, spin-polarised): 2.7 h on 16 vCPUs (Intel Xeon).", "r²SCAN+U single point with Berry-phase polarisation, 46 runs (30 atoms, 168 k-points, spin-polarised): 74 s to 4.5 min each on 16 vCPUs, summing to 2.0 h.", "HSE06 single point (30 atoms, 24 k-points, spin-polarised): 8.7 min on 16 vCPUs (Intel Xeon).", "HSE06 DFPT permittivity and Born charges with their ground state (30 atoms, 24 k-points, further k-points of its own for the field's response, spin-polarised): 22 min on 32 vCPUs (Intel Xeon).", "PBEsol+U single point, 2 runs (30 atoms, 32 k-points, spin-polarised): 48 s each on 4 vCPUs (AMD EPYC).", "PBEsol+U single point (30 atoms, 128 k-points, spin-polarised): 36 s on 16 vCPUs (AMD EPYC).", "PBEsol+U search for the lowest filling of the orbitals (30 atoms, 8 k-points, spin-polarised, light settings): 2.4 min on 4 vCPUs (AMD EPYC).", "PBEsol+U relaxation, 2 runs (30 atoms, spin-polarised): 47 s (120 k-points, 2 steps) and 74 s (60 k-points, 10 steps) on 16 vCPUs (AMD EPYC).", "PBEsol+U single point with band energies, 2 runs (30 atoms, 120 k-points, spin-polarised): 49 s (bands at 21 k-points) and 96 s (bands at 125 k-points) on 16 vCPUs (AMD EPYC).", "PBEsol+U DFPT Γ-point phonons, permittivity and Born charges with their ground state (30 atoms, 120 k-points, further k-points of its own for the field's response, spin-polarised): 31 min on 16 vCPUs (Intel Xeon).", "Together these used 98 vCPU-hours."]}}